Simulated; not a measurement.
{"series": "Core levels after a step on β-Si₃N₄(0001) with 6.0 NH₂ and 6.0 NH per nm²: first Si₂Cl₆ binds at N–H and loses Cl as HCl; and in this step HY replaces the grafted group's Cl with Y, releasing HCl", "what_changes": "the molecule HY", "about": "These values are gathered from the members' own records, and the series may have further members that aren't given here. A pair of members is compared in the methods that have both. The methods disagree on it if two put it in opposite orders, each by more than any stated margin, and it's otherwise too close to tell if one is within that margin. Signs are counted likewise. A percentage is null where the mean size is within the margin. Agreement between methods doesn't show that they're right.", "quantities": [{"quantity": "Si 2p3/2 binding energy from the clean face's vacuum level, in eV", "methods_and_checks": ["Plane-wave PAW DFT in VASP 6.6.1, as the difference of total energies with and without a core hole, corrected on a surface for the hole's periodic images. Each functional takes the same structure, which r²SCAN+rVV10 in our DFT code relaxed, mostly from a learned potential's proposal. Each element's binding energies are tied to one measured line, so the functionals' agreement on their size shows little, and it's their changes between members that test them. The runs have a frozen core, and on our test molecules r²SCAN's 2p shifts of Al, Si, P and S were on average 6 to 7% larger than all-electron PySCF's, by up to 0.6 eV, and some metals' were off by as large a share or more. A small shift whose initial- and final-state parts nearly cancel can be off by a larger one. A member with unlike atoms of an element gives the sort that its note names. Unless the quantity names an element, that atom can be of another element from one member to the next, as the one that binds comes first. Outside metals each face has its own zero, its vacuum level, so a change of binding energy between faces includes that of their potentials, and spectra wouldn't show it as it stands. Members can differ in their site and coverage, and their own records have the known errors."], "members": [{"member": "NH₃", "note": "2p3/2 of Si in Cl4H2NSi2, bonded to N, Cl and Si, and to N of the surface; its sort is unchecked against measurements", "r²SCAN": 105.76, "HSE06": 105.85, "PBEsol": 105.65}, {"member": "N₂H₄", "note": "2p3/2 of Si in Cl4H3N2Si2, bonded to N, Cl and Si, and to N of the surface; its sort is unchecked against measurements", "r²SCAN": 105.99, "HSE06": 106.09, "PBEsol": 105.88}], "agreement": {"margin": 0.1, "all methods": {"on_each_member's_sign": {"agree": 2, "disagree": 0}, "on_each_pair's_order": {"agree": 1, "disagree": 0}}, "HSE06 against r²SCAN": {"on_each_member's_sign": {"agree": 2, "disagree": 0}, "on_each_pair's_order": {"agree": 1, "disagree": 0}, "mean_difference": 0.095, "mean_absolute_difference_as_percent_of_the_mean_size": 0.1, "mean_absolute_difference_in_changes_between_members_as_percent_of_their_mean_size": 4.3}, "PBEsol against r²SCAN": {"on_each_member's_sign": {"agree": 2, "disagree": 0}, "on_each_pair's_order": {"agree": 1, "disagree": 0}, "mean_difference": -0.11, "mean_absolute_difference_as_percent_of_the_mean_size": 0.1, "mean_absolute_difference_in_changes_between_members_as_percent_of_their_mean_size": 0.0}}}, {"quantity": "Cl 2p3/2 binding energy from the clean face's vacuum level, in eV", "methods_and_checks": ["Plane-wave PAW DFT in VASP 6.6.1, as the difference of total energies with and without a core hole, corrected on a surface for the hole's periodic images. Each functional takes the same structure, which r²SCAN+rVV10 in our DFT code relaxed, mostly from a learned potential's proposal. Each element's binding energies are tied to one measured line, so the functionals' agreement on their size shows little, and it's their changes between members that test them. The runs have a frozen core, and on our test molecules r²SCAN's 2p shifts of Al, Si, P and S were on average 6 to 7% larger than all-electron PySCF's, by up to 0.6 eV, and some metals' were off by as large a share or more. A small shift whose initial- and final-state parts nearly cancel can be off by a larger one. A member with unlike atoms of an element gives the sort that its note names. Unless the quantity names an element, that atom can be of another element from one member to the next, as the one that binds comes first. Outside metals each face has its own zero, its vacuum level, so a change of binding energy between faces includes that of their potentials, and spectra wouldn't show it as it stands. Members can differ in their site and coverage, and their own records have the known errors."], "members": [{"member": "NH₃", "note": "2p3/2 of Cl in Cl4H2NSi2, bonded to Si; the mean of 1 at 203.77 and 3 at 204.32 in r²SCAN; its sort is unchecked against measurements", "r²SCAN": 204.18, "HSE06": 204.18, "PBEsol": 204.12}, {"member": "N₂H₄", "note": "2p3/2 of Cl in Cl4H3N2Si2, bonded to Si; its sort is unchecked against measurements", "r²SCAN": 204.64, "HSE06": 204.65, "PBEsol": 204.58}], "agreement": {"margin": 0.1, "all methods": {"on_each_member's_sign": {"agree": 2, "disagree": 0}, "on_each_pair's_order": {"agree": 1, "disagree": 0}}, "HSE06 against r²SCAN": {"on_each_member's_sign": {"agree": 2, "disagree": 0}, "on_each_pair's_order": {"agree": 1, "disagree": 0}, "mean_difference": 0.005, "mean_absolute_difference_as_percent_of_the_mean_size": 0.0, "mean_absolute_difference_in_changes_between_members_as_percent_of_their_mean_size": 2.2}, "PBEsol against r²SCAN": {"on_each_member's_sign": {"agree": 2, "disagree": 0}, "on_each_pair's_order": {"agree": 1, "disagree": 0}, "mean_difference": -0.06, "mean_absolute_difference_as_percent_of_the_mean_size": 0.0, "mean_absolute_difference_in_changes_between_members_as_percent_of_their_mean_size": 0.0}}}, {"quantity": "N 1s binding energy from the clean face's vacuum level, in eV", "methods_and_checks": ["Plane-wave PAW DFT in VASP 6.6.1, as the difference of total energies with and without a core hole, corrected on a surface for the hole's periodic images. Each functional takes the same structure, which r²SCAN+rVV10 in our DFT code relaxed, mostly from a learned potential's proposal. Each element's binding energies are tied to one measured line, so the functionals' agreement on their size shows little, and it's their changes between members that test them. The runs have a frozen core, and on our test molecules r²SCAN's 2p shifts of Al, Si, P and S were on average 6 to 7% larger than all-electron PySCF's, by up to 0.6 eV, and some metals' were off by as large a share or more. A small shift whose initial- and final-state parts nearly cancel can be off by a larger one. A member with unlike atoms of an element gives the sort that its note names. Unless the quantity names an element, that atom can be of another element from one member to the next, as the one that binds comes first. Outside metals each face has its own zero, its vacuum level, so a change of binding energy between faces includes that of their potentials, and spectra wouldn't show it as it stands. Members can differ in their site and coverage, and their own records have the known errors."], "members": [{"member": "NH₃", "note": "1s of N in Cl4H2NSi2, bonded to 2 H and Si; its sort is unchecked against measurements", "r²SCAN": 402.49, "HSE06": 402.49, "PBEsol": 402.48}, {"member": "N₂H₄", "note": "1s of N in Cl4H3N2Si2, bonded to 2 H and N; its sort is unchecked against measurements", "r²SCAN": 404.3, "HSE06": 404.32, "PBEsol": 404.27}], "agreement": {"margin": 0.1, "all methods": {"on_each_member's_sign": {"agree": 2, "disagree": 0}, "on_each_pair's_order": {"agree": 1, "disagree": 0}}, "HSE06 against r²SCAN": {"on_each_member's_sign": {"agree": 2, "disagree": 0}, "on_each_pair's_order": {"agree": 1, "disagree": 0}, "mean_difference": 0.01, "mean_absolute_difference_as_percent_of_the_mean_size": 0.0, "mean_absolute_difference_in_changes_between_members_as_percent_of_their_mean_size": 1.1}, "PBEsol against r²SCAN": {"on_each_member's_sign": {"agree": 2, "disagree": 0}, "on_each_pair's_order": {"agree": 1, "disagree": 0}, "mean_difference": -0.02, "mean_absolute_difference_as_percent_of_the_mean_size": 0.0, "mean_absolute_difference_in_changes_between_members_as_percent_of_their_mean_size": 1.1}}}, {"quantity": "shift from the substrate's own line, of a surface atom that the species has changed, in eV", "methods_and_checks": ["Plane-wave PAW DFT in VASP 6.6.1, as the difference of total energies with and without a core hole, corrected on a surface for the hole's periodic images. Each functional takes the same structure, which r²SCAN+rVV10 in our DFT code relaxed, mostly from a learned potential's proposal. Each element's binding energies are tied to one measured line, so the functionals' agreement on their size shows little, and it's their changes between members that test them. The runs have a frozen core, and on our test molecules r²SCAN's 2p shifts of Al, Si, P and S were on average 6 to 7% larger than all-electron PySCF's, by up to 0.6 eV, and some metals' were off by as large a share or more. A small shift whose initial- and final-state parts nearly cancel can be off by a larger one. A member with unlike atoms of an element gives the sort that its note names. Unless the quantity names an element, that atom can be of another element from one member to the next, as the one that binds comes first. Outside metals each face has its own zero, its vacuum level, so a change of binding energy between faces includes that of their potentials, and spectra wouldn't show it as it stands. Members can differ in their site and coverage, and their own records have the known errors."], "members": [{"member": "NH₃", "note": "1s of surface N bonded to H and Si, and to Si of the species; its sort is unchecked against measurements", "r²SCAN": 1.14, "HSE06": 1.15, "PBEsol": 1.07}, {"member": "N₂H₄", "note": "1s of surface N bonded to H and Si, and to Si of the species; its sort is unchecked against measurements", "r²SCAN": 1.18, "HSE06": 1.18, "PBEsol": 1.11}], "agreement": {"margin": 0.1, "all methods": {"on_each_member's_sign": {"agree": 2, "disagree": 0}, "on_each_pair's_order": {"agree": 0, "disagree": 0, "too_close_to_tell": 1}}, "HSE06 against r²SCAN": {"on_each_member's_sign": {"agree": 2, "disagree": 0}, "on_each_pair's_order": {"agree": 0, "disagree": 0, "too_close_to_tell": 1}, "mean_difference": 0.005, "mean_absolute_difference_as_percent_of_the_mean_size": 0.4, "mean_absolute_difference_in_changes_between_members_as_percent_of_their_mean_size": null}, "PBEsol against r²SCAN": {"on_each_member's_sign": {"agree": 2, "disagree": 0}, "on_each_pair's_order": {"agree": 0, "disagree": 0, "too_close_to_tell": 1}, "mean_difference": -0.07, "mean_absolute_difference_as_percent_of_the_mean_size": 6.0, "mean_absolute_difference_in_changes_between_members_as_percent_of_their_mean_size": null}}}]}